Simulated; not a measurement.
{"formula": "YBiO3", "space_group": "R3c", "property": "point defect", "of": {"defect": "O vacancy"}, "method": {"name": "HSE06 supercell at one k-point, with the atoms held where r²SCAN left them after a search in PBEsol, and corrected for its size", "program": "VASP 6.6.1, with our DFT code for the band gap and the permittivities, and pydefect 0.10.1 for the correction", "known_error": "Seven anion vacancies' levels were 0.5 eV from measured ones on average."}, "notes": ["Charges from +2 to −4 were calculated, in a supercell of 60 atoms whose images lie 10.5 Å apart. There, at one mean-value k-point, away from Γ, VASP relaxed 17 defect structures with PBEsol, and then, with r²SCAN, the best at each charge that the defect held. A relaxation stops, often at its first step in the second functional, once it is predicted to gain under 4 meV more in the first or 8 meV in the second, and that gain is counted. One that runs out of steps may have up to 50 meV left. The size correction (after Kumagai and Oba) uses a static permittivity of 21 to 26 by axis.", "Only the nearest neighbours are listed, so longer bonds may be left out.", "In such a compound of Bi, HSE06's gap may be too wide as well as too narrow, and the levels' depths err with it.", "The remaining notes are on the crystal's structure and ground state.", "With spin–orbit coupling a gap in r²SCAN is usually too narrow, so it needn't be nearer the real one than the gap without."], "caution": "Some of these results are doubtful; see the notes after them.", "values": {"host_band_gap_eV": 4.3, "stable_charges": [2, 0], "further_charges_may_be_stable": true, "transition_levels": [{"charges": "+2/0", "above_valence_band_eV": 2.44, "below_conduction_band_eV": 1.87}]}, "structure": {"cell": {"a": 6.055, "c": 15.025}, "sites": [["Y", "6a", 0, 0, 0], ["Bi", "6a", 0, 0, 0.2119], ["O", "18b", 0.0464, 0.2907, 0.1118]], "relaxed_in": "r²SCAN", "starting_structure": "a calculated one from the Materials Project"}, "ground_state": {"method": "r²SCAN", "program": "our DFT code", "energy_above_hull_meV_per_atom": 65, "magnetic_order": "none"}, "notes_on_the_results": {"notes": ["VASP then ran HSE06 on seven of the defect's structures and on the perfect cell, with the atoms held. Those are the states that were stable in r²SCAN or might become so, and the hybrid hasn't tested any other charge. The valence-band top is the perfect cell's highest level, moved by r²SCAN's step from its k-point to the true top, and the gap of 4.3 eV is HSE06's by our DFT code. These values leave out spin–orbit coupling, which narrows the ground state's gap by 0.46 eV.", "The study in r²SCAN has these doubts. A charge more negative than −2 would be unusual for this defect, and isn't counted. Whether a charge more negative than 0 is stable isn't known, since that turns on an energy that this method can't give. The hybrid ran only on its structures, so a level beside a charge of −4 isn't settled here either.", "As the Fermi level rises through the gap, the defect's charge seems to go from +2 to 0, then −4. (+2/0) lies 2.44 eV above the valence-band top and 1.87 eV below the conduction-band bottom. It takes more than one electron at once (negative U), and there the charge +1 lies 0.16 eV higher. (0/−4) isn't settled, and came out 3.00 eV above the valence-band top and 1.30 eV below the conduction-band bottom. It takes more than one electron at once (negative U), and there the charge −1 lies 0.28 eV higher, −2 lies 0.03 eV higher and −3 lies 0.07 eV higher.", "Counting from the valence-band top, the study from r²SCAN's energies, in the same gap, has (+2/0) at 2.51 eV; (0/−4) at 3.05 eV. Not all of that study's levels are settled.", "At a charge of +2, its 2 nearest Y (at first 2.22 to 2.35 Å away) move about 0.2 Å outwards, and its 2 nearest Bi (at first 2.22 to 2.64 Å away) move by up to 0.3 Å outwards. At a charge of 0, its 2 nearest Y (at first 2.22 to 2.35 Å away) move about 0.15 Å outwards, and its 2 nearest Bi (at first 2.22 to 2.64 Å away) move by up to 0.3 Å inwards. At a charge of −4, one Bi atom nearby moves 1.4 Å towards the site, and then has 1 Bi at 2.92 Å, 4 Y at 3.09 to 3.62 Å and 6 O at 3.29 to 3.49 Å.", "At a charge of −4 the defect has more electrons than its kind usually holds. The extra electrons may be trapped on the host's atoms beside it, and no run shows whether they would be lower if trapped far away.", "The remaining notes are on the crystal's structure and ground state.", "Another structure of this formula, one built by analogy in space group C2/c, lies 14 meV per atom below the crystal.", "Without spin–orbit coupling, a wide gap in r²SCAN of an oxide of Bi is typically within about 10% of the measured edge of absorption."]}, "run_times": {"this_property": ["Our DFT code, r²SCAN single point (10 atoms, 4×4×4 k-mesh): 9 s on 4 vCPUs (Intel Xeon Platinum 8488C).", "Our DFT code, HSE06 single point with band energies (10 atoms, 3×3×3 k-mesh, bands at 4 k-points): 24 s on 16 vCPUs (AMD EPYC).", "Our DFT code, r²SCAN single point with band energies (10 atoms, 5×5×5 k-mesh, bands at 4 k-points): 8 s on 4 vCPUs (AMD EPYC).", "Our DFT code, r²SCAN DFPT Γ-point phonons, permittivity and Born charges with their ground state (10 atoms, 4×4×4 k-mesh, further k-points of its own for the field's response): 20 s on 16 vCPUs (AMD EPYC).", "pydefect, finite-size charge corrections, 26 runs: 2 to 4 s each on 4 vCPUs, summing to 63 s.", "Its runs, timed or not, include those on the perfect crystal, and the semilocal search for the defect's structures."]}}